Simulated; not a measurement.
{"formula": "Mg2PdZn3", "space_group": "R-3m", "property": "optical response and colour of a metal", "method": {"name": "r²SCAN", "program": "dft", "known_error": "In our tests on 21 metals, its reflectance near 633 nm missed the measured one by 4 percentage points in the median, but by 19 to 28 in copper, TiN and AuAl₂, and in an earlier test by 38 in VN."}, "notes": ["The spectrum is that of independent particles, without local fields or spin–orbit coupling. The free electrons' damping isn't calculated, but taken as 0.1 eV. The transitions between bands are smeared by 0.1 eV, and their lifetimes, which would smooth peaks and dips, are left out.", "A reflectance is a flat surface's at normal incidence, and the colour is that of its mirror reflection in daylight. They and ε are means over polarisations. The film is free-standing and has that mean ε, and the sunlight is AM1.5G. The sphere is far smaller than the wavelength, and a value for a range is a mean over photon energy.", "The lowest plasmon is taken as the first energy at which ε₁ rises through zero with an ε₂ under 2, or under 5 if that zero is sharp. The strongest peak of energy loss can lie far higher. Over 8 eV ε₁ often grazes zero, so the plasmon can be many eV wide, and another zero could have counted. Its energy hasn't been tested against measurement."], "structure": {"cell": {"a": 5.075, "c": 12.875}, "sites": [["Mg", "6c", 0, 0, 0.3724], ["Pd", "3a", 0, 0, 0], ["Zn", "9d", 0.5, 0, 0.5]], "relaxed_in": "r²SCAN", "starting_structure": "a calculated one from the Alexandria database"}, "values": {"unscreened_plasma_energy_of_free_electrons_eV": 6.44, "least_unscreened_plasma_energy_over_polarisations_eV": 5.85, "polarisation_of_plasmon_and_onset": "across c", "lowest_plasmon_eV": 11.7, "interband_onset_eV": null, "reflectance_percent": {"450 nm": 58, "550 nm": 68, "633 nm": 69, "650 nm": 69}, "permittivity_at_633_nm": {"ε1": -13, "ε2": 21}, "interband_ε2": {"0.5 eV": 51, "0.75 eV": 43, "1 eV": 32, "1.25 eV": 28, "1.5 eV": 30, "2 eV": 20, "3 eV": 13, "5 eV": 4.1}, "plasmonic_quality_−ε1/ε2_at_633_nm": 0.64, "colour_CIELAB": {"L*": 86, "a*": -1, "b*": 7, "C*": 7}, "sunlight_absorbed_by_an_opaque_piece_percent": 29, "daylight_through_a_10_nm_film_percent": 23, "width_of_hyperbolic_range_eV": 0.0, "absorption_of_a_small_sphere_in_water_um2_per_um3": {"400 to 700 nm": 16, "700 to 1350 nm": 3.8}, "mean_interband_ε2_from_800_to_2500_nm": 36}, "ground_state": {"method": "r²SCAN", "program": "dft", "energy_above_hull_meV_per_atom": 0, "magnetic_order": "none"}, "notes_on_the_results": {"notes": ["The free electrons' plasma energy is 6.44 eV (6.7 across c and 5.8 along c). The plasmon is given for light polarised across c, where the crystal conducts best. With the transitions between bands, the lowest plasmon lies at 11.70 eV, where that polarisation's ε₁ rises through zero and ε₂, with the free electrons' part, is 0.95.", "For light polarised across c, the ε₂ of the transitions between bands is already over 1 at 0.3 eV, the lowest energy that is looked at, so no onset is given. A clear window, in which it stays under 1 just above the plasmon, is looked for only where the plasmon lies under 5 eV.", "The absorption of a small sphere of it in water has no strong, clear peak between 0.5 and 5 eV, but rises to 126 μm² per μm³ by 5 eV. The sphere's plasmon needs ε₁ near −3.5 and a small ε₂.", "The remaining notes are on the crystal's structure and ground state.", "The crystal's relaxation began in space group C2/m with 6 atoms in the primitive cell, and ended within 0.03 Å of the higher symmetry of space group R-3m."]}, "run_times": {"this_property": ["r²SCAN single point with independent-particle optics (6 atoms, 9×9×9 k-mesh, 73 bands, k·p interpolation between the k-points): 58 s on 4 vCPUs (AMD EPYC)."]}}